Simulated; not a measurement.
{"formula": "LiCdSbF6", "space_group": "P312", "property": "refractive index and optical absorption", "method": {"name": "r²SCAN by independent particles, moved to HSE06's gap, without excitons, local fields, phonons or spin–orbit coupling", "program": "dft", "known_error": "In our tests on 54 crystals with direct gaps over 1.2 eV, it missed the refractive index measured below the gap by 3% on average, while Abbe numbers were about a quarter too high, and absorption near the edge was often only half the measured."}, "notes": ["The onsets rest on HSE06's gap, which is too narrow in such halides, and leave out excitons, which lower a real edge and so take back part of that error. In our tests on five, that gap lay from 1.5 eV under the measured edge of absorption to 0.3 above it.", "Coordinates of k are in the reciprocal axes of the conventional cell.", "The remaining notes are on the crystal's structure and ground state.", "The gap of a halide in r²SCAN is typically 25 to 35% too narrow, by our tests."], "caution": "Some of these results are doubtful; see the notes after them.", "values": {"refractive_index_at_long_wavelengths": 1.68, "electronic_permittivity": 2.83, "refractive_index_at_589_nm": 1.72, "birefringence_at_long_wavelengths": 0.003, "birefringence_at_589_nm": 0.003, "abbe_number": 28, "onset_of_direct_absorption_at_1_per_μm_eV": 4.89, "onset_above_band_gap_eV": 0.36, "onset_of_direct_absorption_at_10_per_μm_eV": 5.02, "direct_absorption_at_589_nm_per_μm": 0, "efficiency_of_an_ideal_solar_cell_0.5_μm_thick_by_direct_absorption_percent": 0.0}, "structure": {"cell": {"a": 5.395, "c": 4.898}, "sites": [["Li", "1a", 0, 0, 0], ["Cd", "1c", "1/3", "2/3", 0], ["Sb", "1f", "2/3", "1/3", 0.5], ["F", "6l", 0.3214, 0.0113, 0.7628]], "relaxed_in": "r²SCAN", "starting_structure": "a calculated one from the Alexandria database"}, "ground_state": {"method": "r²SCAN", "program": "dft", "energy_above_hull_meV_per_atom": 103, "magnetic_order": "none"}, "notes_on_the_results": {"notes": ["Every transition is moved up by 0.93 eV, which makes the least direct gap 4.89 eV, as in HSE06. The band gap in HSE06 is 4.54 eV, and without phonons nothing is absorbed between the two.", "The transition across r²SCAN's least direct gap, at a point near k = (0.34, 0.33, 0.19), is allowed: its Kane energy 2|p|²/m is 1.41 eV, as a mean over polarisations (2.1 across c and 0.00 along c).", "Up to 12 eV, the mean ε₂, smoothed by 0.1 eV, has 5 peaks, of which the lowest in energy and the most prominent are 2.9 at 5.4 eV, 3.9 at 6.5 eV, 2.7 at 8.9 eV and 2.5 at 10.3 eV.", "Spin–orbit coupling, which is left out, narrows the least direct gap by 0.19 eV, and may move the onsets by as much."]}, "run_times": {"this_property": ["HSE06 single point with band energies (9 atoms, 4×4×4 k-mesh, bands at 3 k-points): 22 s on 16 vCPUs (Intel Xeon).", "r²SCAN single point with independent-particle optics (9 atoms, 150 k-points, 68 bands, k·p interpolation between the k-points): 30 s on 4 vCPUs (Intel Xeon).", "r²SCAN single point with independent-particle optics (9 atoms, 150 k-points, 1 k-point for the optics, 17 empty bands): 19 s on 4 vCPUs (Intel Xeon).", "Together these used 9.1 vCPU-minutes."]}}